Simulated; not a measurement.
{"formula": "TlV2(P2O7)2", "space_group": "P-1", "property": "magnetocrystalline anisotropy and orbital moments", "method": {"name": "r²SCAN with spin–orbit coupling, by second variation with a local stand-in for r²SCAN's exchange–correlation kernel in the spins' response", "program": "dft", "known_error": "Our tests hardly cover such a crystal, and so don't give its error."}, "notes": ["Orbital moments are means over a site's atoms, within atomic spheres, in second variation, and positive where parallel to the atom's spin.", "With so heavy an element, second variation can be a third off a self-consistent result.", "The finest k-mesh has 1,152 points, with 149 empty bands and a smearing of 0.1 eV.", "The anisotropy is for 0 K, and includes the dipolar energy. We haven't tested the orbital moments against measurements.", "An element's sites are numbered as they come in the structure.", "The remaining notes are on the crystal's structure and ground state.", "In our tests on oxides, the gap in r²SCAN with a U missed measured ones by 0.5 eV on average, and was about as often too wide as too narrow.", "r²SCAN+U can choose the wrong magnetic order, or give one to a crystal that really has none."], "caution": "Some of these results are doubtful; see the notes after them.", "values": {"anisotropy_constant_MJ_per_m3": 0.036, "anisotropy_energy_meV_per_magnetic_atom": 0.03, "easy_axis": "[−0.27 0 1]", "hard_axis": "[1 −0.03 0.12]", "direction_is_clear_of_the_known_error": false, "spin_magnetisation_T": 0.13, "orbital_moments_μB": {"spins along [−0.27 0 1]": {"V1": -0.03, "V2": -0.02}, "spins along [0.44 1 0.04]": {"V1": -0.03, "V2": -0.02}}}, "structure": {"cell": {"a": 4.803, "b": 7.239, "c": 7.904, "alpha": 91.15, "beta": 92.35, "gamma": 104.89}, "sites": [["Tl", "1a", 0, 0, 0], ["V", "1b", 0, 0, 0.5], ["V", "1e", 0.5, 0.5, 0], ["P", "2i", -0.0183, 0.3853, 0.2489], ["P", "2i", 0.384, 0.7588, 0.3064], ["O", "2i", 0.087, 0.7971, 0.6589], ["O", "2i", 0.1493, 0.3674, 0.0887], ["O", "2i", 0.1979, 0.8992, 0.3148], ["O", "2i", 0.1919, 0.5528, 0.3618], ["O", "2i", 0.2873, 0.5509, 0.8029], ["O", "2i", 0.3572, 0.1929, 0.5726], ["O", "2i", 0.458, 0.7318, 0.1205]], "relaxed_in": "r²SCAN+U (U = 1 eV on V)", "starting_structure": "a guess, made by putting other elements into another crystal's structure, and relaxing or resizing it with learned potentials"}, "ground_state": {"method": "r²SCAN+U", "program": "dft", "energy_above_hull_meV_per_atom": 0, "magnetic_order": "ferromagnetic"}, "notes_on_the_results": {"notes": ["These values may be far off, even in sign, since it is an insulator whose V has 2 of one spin's d orbitals, and none of the other's, over 80% full.", "Spin–orbit coupling is added to the collinear state by second variation. In r²SCAN the spin moments within atomic spheres are V1 1.49, V2 0.90 μB. This calculation leaves out the U, so its moments and gap differ from the ground state's.", "The easiest direction comes out as [−0.27 0 1]. Spins along [0.44 1 0.04] cost 0.0298 meV per magnetic atom more, and along [1 −0.03 0.12], the hardest, 0.0484. The barrier between the first two is K = 0.0360 MJ/m³, to within about 0.0071 from the k-points and their smearing. K is less than semilocal functionals usually miss by in an insulator, so which direction is easier isn't settled.", "In meV per magnetic atom, the energy along [0.44 1 0.04] less that along [−0.27 0 1] is made of +0.0297 from spin–orbit coupling in second variation and +0.0000 from the dipolar fields of every atom's moment, an anion's too (without a sample's shape). Half the change in each element's spin–orbit energy is Tl −0.0051, V +0.0352, P +0.0000, O −0.0009. That splits what two elements cause together equally between them, and would add up to the first part if second order were exact.", "The anisotropy field 2|K|/M would be 0.69 T and the hardness 1.61, but no field, magnetic hardness or energy product is given as a value, since K's sign isn't settled."]}, "run_times": {"this_property": ["r²SCAN single point with force-theorem magnetic anisotropy, 3 runs (21 atoms, spin-polarised): from 95 s (72 k-points) to 12 min (144 k-points, 1,152-point k-mesh for the non-self-consistent bands) on 16 vCPUs (Intel Xeon), summing to 17 min.", "pymatgen, Ewald sums of magnetic dipoles: 1 s on 4 vCPUs (Intel Xeon).", "Together these used 4.6 vCPU-hours."]}}